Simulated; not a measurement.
{"formula": "Y2Rh2In", "space_group": "C2/c", "property": "Bader charges", "method": {"name": "r²SCAN, with Bader's analysis of the density", "program": "our DFT code", "known_error": "In our tests on over 100 crystals, our DFT code's and VASP's mean charges of an element differed by 0.01 e in the median, and by about 0.3 e at most, in perchlorates, where our DFT code's match a calculation with all the electrons."}, "notes": ["A Bader charge is not an oxidation state: in a salt it's usually smaller, and in an alloy it also counts how the atoms share the space.", "Our own script averages the atoms' charges, and gives any maximum of the density on a bond between two like atoms of a non-metal or metalloid to those atoms.", "Electrons between the atoms, as in an electride, count as an atom's unless the density has a maximum there."], "values": {"mean_charges_e": {"Y": 1.64, "Rh": -1.48, "In": -0.31}, "mean_basin_volumes_Å3": {"Y": 16.1, "Rh": 25.3, "In": 24.0}}, "structure": {"cell": {"a": 10.175, "b": 5.453, "c": 8.091, "beta": 107.54}, "sites": [["Y", "8f", 0.146, 0.161, 0.1483], ["Rh", "8f", 0.1385, 0.3509, 0.5107], ["In", "4e", 0, 0.6601, 0.25]], "relaxed_in": "r²SCAN", "starting_structure": "a calculated one from the Alexandria database"}, "ground_state": {"method": "r²SCAN", "program": "our DFT code", "energy_above_hull_meV_per_atom": 19, "magnetic_order": "none"}, "notes_on_the_results": {"notes": ["The remaining notes are on the crystal's structure and ground state.", "Another structure of this formula, one from Alexandria in space group Immm, lies 10 meV per atom below the crystal."]}, "run_times": {"this_property": ["Our DFT code, r²SCAN single point with Bader charges (10 atoms, 450 k-points): 17 s on 16 vCPUs (AMD EPYC)."]}}